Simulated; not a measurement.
{"property": "adsorption energy", "adsorbate": "Ti(OiPr)4", "adsorbate_name": "tetraisopropoxotitanium", "adsorbate_formula": "C12H28O4Ti", "surface": "bare anatase TiO₂(101)", "series": ["Adsorption of compounds of Ti on bare anatase TiO₂(101), changing the ligands", "Adsorption of Ti(OiPr)4 on bare oxides, changing the oxide"], "definition": "The energy of the slab with one adsorbate, less those of the relaxed clean slab and the free adsorbate, so that a negative one means binding. It has no zero-point, thermal or spin–orbit term.", "method": "Plane-wave PAW DFT, with a dipole correction and Gaussian smearing of 0.01 eV, extrapolated to none. r²SCAN+rVV10 relaxed the slabs at a cutoff of 570 eV with the Γ point. rev-vdW-DF2, RPBE-D3, HSE06-D3 and ωB97M-V are self-consistent single points on those structures, at 510 eV (570 for ωB97M-V). D3 is the dftd3 library's, with zero damping for RPBE and Becke–Johnson damping for HSE06. The free adsorbate is in a box, at Γ, relaxed from a conformer that the learned potential OrbMol chose. The DFT code's cutoffs are the middle of a smooth edge, and its single points have its search for lower electronic states. The slab's runs have no spin, and that with the adsorbate was tested for a magnetic state.", "slab": "The slab was cut from the bulk crystal, with 4 corrugated layers, of which the lowest is held. Its back is bare and relaxed. Its pattern was then repeated in a wider cell. Its cell has 160 O and 80 Ti, and one adsorbate on one side, which is 0.52 per nm².", "search": "The learned potential PET-MAD with D3 and another learned potential proposed poses from 240 starts and 48 further moves. DFT took a few steps in 12 trials, and went on to relax 4. The search was for the whole molecule, and didn't look for its reactions, whose products may lie much lower. Starts were put in contact, so a barrier may lie between the gas and a structure here.", "known_errors": "Against 25 measured energies of small molecules on bare MgO, TiO₂ and ZnO, r²SCAN+rVV10 passed our check. It missed them by 0.12 eV on average (20% of their mean), always binding too strongly, and changes between like cases by 0.08 eV (23%). The other methods' errors in the energies were 9% in rev-vdW-DF2, 17% in RPBE-D3, 24% in HSE06-D3 and 19% in ωB97M-V. None of those adsorbates had Ti, so this case counts as unchecked. In 76 adsorptions of molecules on silicon and, less often, its oxide and nitride, mostly weak ones, the mean differences from our values corrected to CCSD(T) were 8% (0.05 eV) for r²SCAN+rVV10, 10% for rev-vdW-DF2, 12% for ωB97M-V, 15% for RPBE-D3 and 17% for HSE06-D3. In 70 random cases, two searches that were at least as thorough as this one differed by over 0.05 eV in five (by up to 1.2 eV, or about 50%), and in a sixth only one of them found a minimum with the molecule whole. So a lower structure is missed in a few per cent or more. In 25 cases, 1.3 to 2 times the area moved the energy by 0.02 eV on average (1%), and 0.19 at most. In 27 cases on nine crystalline faces, a slab half as thick again moved it by 0.01 eV on average (1%) and 0.08 at most, but on rutile TiO₂(110) the thickness moved it by up to 0.3 eV (12%).", "adsorption_energy_eV": {"r²SCAN+rVV10": -2.65, "rev-vdW-DF2": -2.12, "RPBE-D3": -2.12, "HSE06-D3": -2.8, "ωB97M-V": -2.74}, "agreement": "The 5 functionals agree on the sign. They span 0.68 eV, or 26% of r²SCAN+rVV10's value.", "lower_product_from_another_start": {"about": "So in r²SCAN+rVV10 the whole adsorbate is at best metastable. The barrier to this wasn't calculated and may be high, and other products may lie lower.", "binding": "It is split into C9H21O3Ti (bonded to the surface's O and Ti) and C3H7O (bonded to the surface's Ti). Within the adsorbate 1 Ti–O bond opened.", "energy_from_the_same_zero_eV": {"r²SCAN+rVV10": -3.11, "rev-vdW-DF2": -2.58, "RPBE-D3": -2.41, "HSE06-D3": -3.28, "ωB97M-V": -3.2}}, "log10_of_the_desorption_rate_per_s": {"about": "Only an estimate, which takes the binding energy for the barrier. Its prefactor of 1e16 per second is assumed, and could be off by two or three powers of ten. Each 0.1 eV of error in the energy is about another, and r²SCAN+rVV10 mostly binds too strongly, so the true rate is probably higher, and may lie outside the range. A reaction may come first.", "150 °C": {"r²SCAN+rVV10": -16, "range_over_the_functionals": [-17, -9]}, "300 °C": {"r²SCAN+rVV10": -7, "range_over_the_functionals": [-9, -3]}}, "in_r²SCAN+rVV10": {"geometry": {"about": "A bond here is a distance within 0.4 Å of the sum of two covalent radii, or 0.3 Å with H.", "binding": "2 of its O are each bonded to 1 Ti of the surface; its Ti is bonded to 1 O of the surface.", "bonds_to_the_surface": {"adsorbate O (which had bonds to 1 C and 1 Ti) to surface Ti (which had bonds to 5 O)": {"ang": [2.02, 2.06], "bond_index_ICOBI": [0.5, 0.43]}, "adsorbate Ti (which had bonds to 4 O) to surface O (which had bonds to 3 Ti)": {"ang": [2.07], "bond_index_ICOBI": [0.42]}}, "height_of_its_lowest_O_over_the_outermost_O_ang": 1.25, "its_most_changed_bonds_free_and_adsorbed_ang": {"Ti–O": [[1.801, 2.006], [1.814, 1.978], [1.796, 1.77], [1.806, 1.781]], "C–O": [[1.412, 1.461], [1.413, 1.454], [1.41, 1.427], [1.413, 1.424]], "C–C": [[1.521, 1.51], [1.519, 1.515], [1.52, 1.517], [1.519, 1.517]]}, "largest_move_in_the_slab_but_for_H_ang": {"O": 0.32}, "shortest_distance_to_its_periodic_images_ang": 5.85}, "parts_of_the_energy_eV": {"straining_the_slab": 1.03, "straining_the_adsorbate": 1.8, "between_its_periodic_images_without_the_slab": -0.01, "joining_the_two_in_those_shapes": -5.47}, "rVV10's_term_within_the_whole_eV": -1.08, "bader_charges_e": {"net_on_the_adsorbate's_atoms": 0.18, "at_its_closest_bonds_before_and_after": {"adsorbate O (which had bonds to 1 C and 1 Ti)": [-1.17, -1.17], "surface Ti (which had bonds to 5 O)": [2.3, 2.35], "adsorbate Ti (which had bonds to 4 O)": [2.27, 2.29], "surface O (which had bonds to 3 Ti)": [-1.23, -1.29]}}, "dipole_of_the_free_adsorbate_debye": 1.78, "shift_of_the_vacuum_level_on_adsorption_eV": -0.82, "other_relaxed_structures": [{"binding": "2 of its O are each bonded to 1 Ti of the surface; its Ti is bonded to 1 O of the surface.", "closest_bonds": ["adsorbate O (which had bonds to 1 C and 1 Ti) to surface Ti (which had bonds to 5 O), 2.03 Å", "adsorbate O (which had bonds to 1 C and 1 Ti) to surface Ti (which had bonds to 5 O), 2.06 Å"], "energy_from_the_same_zero_eV": -2.53}], "structure": {"about": "In Å, from the slab's nearest atom, with z along the outward normal.", "cell_ang": [[15.273, 0.0, 0.0], [-6.36, 12.664, 0.0], [0.0, 0.0, 37.0]], "adsorbate": ["Ti 0.97 -1.92 2.32", "C 3.53 1.02 2.91", "C 3.32 -0.33 3.58", "C 3.44 -0.27 5.09", "O 2.03 -0.85 3.26", "H 3.32 0.94 1.85", "H 2.88 1.79 3.34", "H 4.57 1.33 3.06", "H 4.05 -1.03 3.16", "H 2.70 0.42 5.50", "H 3.28 -1.25 5.53", "H 4.43 0.08 5.37", "C -0.27 1.51 3.23", "C -0.98 0.18 3.03", "C -2.48 0.38 2.90", "O -0.43 -0.55 1.89", "H 0.80 1.37 3.31", "H -0.48 2.19 2.41", "H -0.64 1.95 4.16", "H -0.79 -0.46 3.89", "H -2.99 -0.52 2.56", "H -2.88 0.67 3.87", "H -2.71 1.19 2.20", "C -2.40 -3.16 3.33", "C -1.06 -3.76 3.72", "C -1.03 -4.19 5.18", "O -0.02 -2.81 3.51", "H -3.18 -3.92 3.40", "H -2.66 -2.35 4.01", "H -2.37 -2.78 2.31", "H -0.85 -4.62 3.07", "H -1.20 -3.33 5.82", "H -0.08 -4.65 5.44", "H -1.83 -4.92 5.36", "C 2.19 -4.86 3.71", "C 3.06 -4.26 2.64", "C 4.34 -3.67 3.20", "O 2.33 -3.27 1.85", "H 2.74 -5.67 4.19", "H 1.28 -5.28 3.28", "H 1.92 -4.12 4.47", "H 3.30 -5.05 1.93", "H 4.95 -4.47 3.62", "H 4.92 -3.17 2.43", "H 4.12 -2.96 4.00"], "nearest_atoms_of_the_slab": ["Ti 0.00 0.00 0.00", "Ti 2.93 -2.66 -0.03", "O 1.11 -1.73 0.26", "O -3.64 -1.40 0.54", "O 3.99 -4.24 -0.13", "O 1.90 -6.42 0.55", "O 1.18 1.24 0.65", "O 4.04 -1.39 0.67", "O -1.68 0.89 -0.13", "O -0.85 -3.91 0.58", "O -1.65 3.65 0.59", "O 3.60 1.02 -0.76", "O 6.75 -3.94 0.59", "Ti -2.76 2.51 -0.31", "O 1.60 -3.98 -0.89", "Ti 2.71 -5.57 -0.90", "O -1.17 -1.47 -0.85", "O -3.68 -4.22 -0.05", "Ti 4.92 2.47 -0.27", "O 3.19 3.38 -0.06", "Ti 1.93 1.98 -0.82", "O 5.99 0.84 -0.05", "Ti 5.72 -5.15 -0.30", "O -4.04 1.03 -0.82", "O 4.36 -6.58 -0.82", "Ti 4.72 -0.55 -0.80", "Ti -2.86 -0.52 -0.88", "Ti -1.95 -5.10 -0.29"]}}, "orbital_levels_from_the_vacuum_eV": {"about": "A thin slab's edges differ from a thick crystal's, and may be those of either face. An empty level within 1.2 eV of the vacuum is left out.", "r²SCAN+rVV10": {"clean_slab_over_the_whole_zone": {"highest_filled": -7.74, "lowest_empty": -5.0}, "free_adsorbate": {"highest_filled": -6.15, "lowest_empty": -1.46}, "with_the_adsorbate_on_the_mesh": {"highest_filled": -6.68, "lowest_empty": -4.17, "shares_of_those_on_the_adsorbate": [0.9, 0.0]}}, "HSE06": {"clean_slab_over_the_whole_zone": {"highest_filled": -8.47, "lowest_empty": -4.59}, "free_adsorbate": {"highest_filled": -6.95}, "with_the_adsorbate_on_the_mesh": {"highest_filled": -7.45, "lowest_empty": -3.8, "shares_of_those_on_the_adsorbate": [0.9, 0.0]}}}, "runs_below": "They are those on the slab with its adsorbate, and any that ran out of memory. The references' had like inputs, and are left out with their warnings. The first steps were stopped after six on purpose, which the DFT code can call a failure.", "run_times": ["relaxations with a learned potential, and not DFT (285 atoms): 122 s on one shared H100.", "search for poses with the learned potential PET-MAD-S 1.6.0 and D3 (285 atoms): 5,434 s on 16 vCPUs (Intel Xeon).", "run in the DFT code that needed more memory, 8 runs: 120 to 563 s each on 8 vCPUs (AMD EPYC).", "r²SCAN+rVV10 first steps from several poses in the DFT code, 4 runs (285 atoms): 341 to 1,027 s each on 16 vCPUs (AMD EPYC).", "r²SCAN+rVV10 relaxation, 3 runs (285 atoms): 283 to 582 s each on 16 vCPUs (AMD EPYC).", "r²SCAN+rVV10 relaxation (285 atoms): 191 s on 8 vCPUs (AMD EPYC).", "r²SCAN+rVV10 single point, 3 runs (285 atoms): 368 to 831 s each on 16 vCPUs (AMD EPYC).", "rev-vdW-DF2 and RPBE single points, 2 runs (285 atoms): 151 s each on 8 vCPUs (AMD EPYC).", "HSE06 single point, 2 runs (285 atoms): 30 to 31 s each on one H200.", "ωB97M-V single point, 2 runs (285 atoms): 75 to 77 s each on one H200."]}